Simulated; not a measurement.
{"formula": "K5Ti3F14", "space_group": "P4/mnc", "property": "orbital make-up of the electronic states", "method": {"name": "r²SCAN+U (U = 1.4 eV on Ti), with Löwdin's projections of the states", "program": "our DFT code", "known_error": "In our tests on eleven compounds of Cr to Ni, VASP's U, which acts on other orbitals than our DFT code's, gave the d states 1 to 9 points more of the valence edge, in one made the lowest empty state another band's, and moved the d states' centre up by up to 0.4 eV and the anion's p down by up to 0.6 in the five where those were compared, while another choice of orbitals often changes a share by 10 to 60% of itself."}, "notes": ["Our DFT code projects the states on free atoms' orbitals, made orthogonal by Löwdin's method, and our own script averages over energy, so counts and shares are approximate.", "A shell's centre is the mean energy of the middle 80% of its filled states, over all its element's atoms, and its marks are the means around their 10% and 90% points. Its count includes its share of the bonds, so a formally empty shell has one too.", "What a shell has below the lowest energy that is counted, as in the 2s bands of N, O and F, is left out, so its count can be short.", "Energies are from the valence-band top, and states are counted down to −12 eV, or −17 for K 3p. A shell may have gaps between its marks, so its centre is a mean and needn't be a level. Weight in a distant band can pull a mark far out, and the centre too.", "The U lowers the filled states of the shell that it acts on and raises the empty ones, so these figures depend on its size.", "The shares of the highest filled and the lowest empty state are means over any states that are degenerate with them. Those within 0.3 eV can differ, since a flatter band nearby can outweigh that state.", "The rest of the states lies in shells that aren't named, such as most elements' outer s, or in no orbital, as between the atoms. Most metals' empty p shells aren't projected on, so their neighbours' counts and shares take in part of that weight.", "The remaining notes are on the crystal's structure and ground state.", "In our tests on five chlorides and bromides, the gap in r²SCAN with a U was up to 1.5 eV too narrow. We have tested no fluoride, whose gap may be several eV too narrow.", "r²SCAN+U can choose the wrong magnetic order, or give one to a crystal that really has none.", "A U can give moments to a compound with one d electron that really has none, as it does the metal SrVO₃, and VO₂, whose ions really pair."], "caution": "The crystal's structure or ground state is in some doubt; see the notes after the results.", "values": {"filled_shells": {"K 3p": {"electrons_per_atom": 6.0, "centre_eV": -13.61, "lower_mark_eV": -13.9, "upper_mark_eV": -13.5}, "Ti 3d": {"electrons_per_atom": 1.9, "centre_eV": -3.68, "lower_mark_eV": -7.0, "upper_mark_eV": 0.0}, "F 2p": {"electrons_per_atom": 5.7, "centre_eV": -5.62, "lower_mark_eV": -6.8, "upper_mark_eV": -4.7}}, "shares_within_0.3_eV_of_the_valence_band_top_percent": {"Ti 3d": 85, "F 2p": 14, "the rest": 1}, "shares_within_0.3_eV_of_the_conduction_band_bottom_percent": {"Ti 3d": 89, "F 2p": 9, "the rest": 2}, "shares_of_the_highest_filled_state_percent": {"Ti 3d": 84, "F 2p": 15, "the rest": 1}, "shares_of_the_lowest_empty_state_percent": {"Ti 3d": 89, "F 2p": 9, "the rest": 2}, "other_spins_edge_below_the_valence_band_top_eV": 4.44, "other_spins_edge_above_the_conduction_band_bottom_eV": 0.69, "top_and_bottom_have_opposite_spins": false}, "structure": {"cell": {"a": 7.744, "c": 11.601}, "sites": [["K", "2a", 0, 0, 0], ["K", "8g", 0.2143, 0.7143, 0.25], ["Ti", "2b", 0, 0, 0.5], ["Ti", "4c", 0, 0.5, 0], ["F", "4e", 0, 0, 0.3336], ["F", "8h", 0.2514, 0.576, 0], ["F", "16i", 0.0458, 0.3206, 0.1147]], "relaxed_in": "r²SCAN+U (U = 1.4 eV on Ti)", "starting_structure": "a calculated one from the Materials Project"}, "ground_state": {"method": "r²SCAN+U", "program": "our DFT code", "energy_above_hull_meV_per_atom": 0, "magnetic_order": "ferromagnetic", "kind_of_order_is_decided_in_this_method": false}, "notes_on_the_results": {"notes": ["The highest energy at which K 3p holds most of the states is −13.44 eV, and the next band begins 5.65 eV above that.", "The remaining notes are on the crystal's structure and ground state.", "The magnetic order is undecided, since the lowest states are too close to rank with confidence.", "The electrons with a U may settle in several states, and this is the lowest that a search found in this cell."]}, "run_times": {"this_property": ["Our DFT code, r²SCAN+U single point with density of states (44 atoms, 48 k-points, 245-point k-mesh for the density of states, spin-polarised): 2.1 min on 16 vCPUs (AMD EPYC)."]}}